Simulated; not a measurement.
{"formula": "EuRu2GeAs", "space_group": "I4mm", "property": "plasma frequency and Fermi velocity", "method": {"name": "r²SCAN", "program": "The DFT code and BoltzTraP2 26.3.1", "known_error": "In our tests on 28 metals, its plasma frequencies missed the measured ones by 13% in the median and were mostly too high, most of all in the magnets Fe and FeSn, at 1.7 and 2.6 times the measured."}, "notes": ["BoltzTraP2 interpolated the bands from 210 irreducible k-points. The sums over the Fermi surface are at 300 K, without spin–orbit coupling. The plasma frequency is Drude's, unscreened. All electrons are taken to have one mean free path λ, which isn't calculated. Correlations that make electrons heavier are left out.", "These are the figures of the magnetic order that is given, and can change much with that order.", "The remaining notes are on the crystal's structure and ground state.", "r²SCAN puts Eu's filled 4f levels too high, which narrows the gap of a compound of divalent Eu or closes it, and its volume can be 5% too small. It also binds trivalent Eu too weakly, by about 0.6 eV for each Eu atom beyond its usual error, in our test against measurement.", "r²SCAN can choose the wrong magnetic order in a metal."], "caution": "The crystal's structure or ground state is in some doubt; see the notes after the results.", "structure": {"cell": {"a": 4.231, "c": 10.294}, "sites": [["Eu", "2a", 0, 0, 0], ["Ru", "4b", 0, 0.5, 0.2479], ["Ge", "2a", 0, 0, 0.364], ["As", "2a", 0, 0, 0.6343]], "relaxed_in": "r²SCAN", "starting_structure": "a calculated one from the Open Quantum Materials Database"}, "values": {"plasma_frequency_eV": 3.56, "rms_fermi_velocity_1e5_m_per_s": 3.8, "resistivity_times_mean_free_path_1e-16_ohm_m2": 16.3, "lowest_plasma_frequency_eV": 3.13, "highest_plasma_frequency_eV": 4.28, "resistivity_times_mean_free_path_along_best_axis_1e-16_ohm_m2": 11.5, "resistivity_times_mean_free_path_along_worst_axis_1e-16_ohm_m2": 20.7, "spin_polarisation_of_current_percent": -18}, "ground_state": {"method": "r²SCAN", "program": "dft", "energy_above_hull_meV_per_atom": 0, "magnetic_order": "ferromagnetic", "kind_of_order_is_decided_in_this_method": false}, "notes_on_the_results": {"notes": ["The plasma frequency is 3.13 eV in the ab plane and 4.28 along c, with a root mean square of 3.56.", "The resistivity times λ is 20.7 × 10⁻¹⁶ Ω m² in the ab plane and 11.5 along c, with a harmonic mean of 16.3.", "The mean plasma frequency is 2.28 eV for the majority spin and 2.73 eV for the minority spin, which add in squares. In these sums the two spins have 0.44 and 0.18 states per eV and atom, with root-mean-square velocities of 2.90 and 5.39 × 10⁵ m/s. With one relaxation time, the current's spin polarisation is 18%, in favour of the minority spin.", "The remaining notes are on the crystal's structure and ground state.", "The magnetic order is undecided, since the lowest states are too close to rank with confidence."]}, "run_times": {"this_property": ["r²SCAN single point with band energies, 3 runs (5 atoms, 12×12×12 k-mesh, spin-polarised): from 10 s (bands at 89 k-points) to 15 s (bands at 320 k-points) on 16 vCPUs (AMD EPYC), summing to 37 s.", "BoltzTraP2, band interpolation and Boltzmann transport, 2 runs (5 atoms, 15 bands): 17 s (210 irreducible k-points) and 18 s (89 irreducible k-points) on 4 vCPUs (AMD EPYC).", "Together these used 12 vCPU-minutes."]}}